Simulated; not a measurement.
{"formula": "BiPt2O6", "space_group": "P-31m", "property": "plasma frequency and Fermi velocity", "method": {"name": "r²SCAN", "program": "The DFT code and BoltzTraP2 26.3.1", "known_error": "In our tests on 28 metals, its plasma frequencies missed the measured ones by 13% in the median and were mostly too high, most of all in the magnets Fe and FeSn, at 1.7 and 2.6 times the measured."}, "notes": ["BoltzTraP2 interpolated the bands from 252 irreducible k-points. The sums over the Fermi surface are at 300 K, without spin–orbit coupling. The plasma frequency is Drude's, unscreened. All electrons are taken to have one mean free path λ, which isn't calculated. Correlations that make electrons heavier are left out."], "structure": {"cell": {"a": 5.274, "c": 4.729}, "sites": [["Bi", "1a", 0, 0, 0], ["Pt", "2d", "1/3", "2/3", 0.5], ["O", "6k", 0.3645, 0, 0.2725]], "relaxed_in": "r²SCAN", "starting_structure": "a calculated one from the Alexandria database"}, "values": {"plasma_frequency_eV": 2.31, "rms_fermi_velocity_1e5_m_per_s": 3.33, "resistivity_times_mean_free_path_1e-16_ohm_m2": 33.4, "lowest_plasma_frequency_eV": 1.9, "highest_plasma_frequency_eV": 2.97, "resistivity_times_mean_free_path_along_best_axis_1e-16_ohm_m2": 22.4, "resistivity_times_mean_free_path_along_worst_axis_1e-16_ohm_m2": 44.3}, "ground_state": {"method": "r²SCAN", "program": "dft", "energy_above_hull_meV_per_atom": 42, "magnetic_order": "none"}, "notes_on_the_results": {"notes": ["The plasma frequency is 1.90 eV in the ab plane and 2.97 along c, with a root mean square of 2.31. On their own k-mesh, these sums have 0.23 states per eV and atom at the Fermi level.", "The resistivity times λ is 44.3 × 10⁻¹⁶ Ω m² in the ab plane and 22.4 along c, with a harmonic mean of 33.4.", "The remaining notes are on the crystal's structure and ground state.", "Spin–orbit coupling takes the ground state's density of states at the Fermi level from 0.23 to 0.29 per eV per atom."]}, "run_times": {"this_property": ["r²SCAN single point with band energies (9 atoms, 576 k-points, bands at 95 k-points): 13 s on 4 vCPUs (AMD EPYC).", "r²SCAN single point with band energies, 2 runs (9 atoms, 576 k-points): 7 s (bands at 252 k-points) and 8 s (bands at 320 k-points) on 16 vCPUs (AMD EPYC).", "BoltzTraP2, band interpolation and Boltzmann transport, 2 runs (9 atoms, 3 bands): 3 s (95 irreducible k-points) and 3 s (252 irreducible k-points) on 4 vCPUs (AMD EPYC).", "Together these used 5.3 vCPU-minutes."]}}